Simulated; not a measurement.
{"material": "amorphous As₃₇Ga₂₃S₄₀", "family": "infrared chalcogenide glasses", "design": {"base": "S", "second": "As", "second_percent": 37, "third": "Ga", "third_percent": 23, "fourth": null, "fourth_percent": 0}, "nominal_atomic_percent": {"As": 37.0, "Ga": 23.0, "S": 40.0}, "method": "One cell of this glass, which learned potentials quenched from the melt and DFT then relaxed. One cell's values scatter about the glass's. The melts were cooled under a load, which was chosen to bring six trial glasses near their measured densities. So fast a quench leaves more disorder than a real glass has, and the composition may really crystallise or unmix. VASP then calculated the cells in r²SCAN+rVV10 at one k-point, without spin. A cell counts as relaxed if no force is over 0.15 eV/Å. A learned potential proposes how the ions follow a strain or a field, and directions in which it slides are pinned. That can leave one cell's modulus a fifth too high. The moduli are Voigt's averages, an upper bound. Neighbours are counted within 0.4 Å of the sum of their covalent radii but not across four-membered rings, and their means are over the atoms. The mean bond length averages each kind of bond's median. The formation energy is from the elements' crystals and molecules, whose runs had their own cutoff and k-meshes, with no correction. The electrons' responses are plain r²SCAN's. The spectrum is of independent electrons on a finer mesh, with the empty bands raised by HSE06's shift. Tauc's line is fitted where α is 100,000 to 400,000 per cm. The index is at 1550 nm, from that spectrum alone. The index leaves out the defects' absorption, below the Tauc gap or under 0.25 eV in r²SCAN. A nearly gapless cell's index can be a fifth from the others'.", "check_against_measurements": {"summary": "Against measurements on chalcogenide films and glasses, this method's mean error, and its root-mean-square error in a change, were: density 3% low and 4% (32 cases, and 1 with no value); Young's modulus 14% low and 20% (32 cases); index 7% high and 11% (18 cases); dielectric constant κ 4% high and 24% (8 cases, and 2 with no value); Tauc gap 22% low and 29% (27 cases). Over amorphous materials of all sorts, they were 1% high and 2% for 50 bond lengths, and 1% high and 13% for 53 coordination numbers. Between like materials the Tauc gap did no better than predicting no change. There were too few cases to judge dielectric constant κ. No formation energy or thermal conductivity was compared.", "properties": {"density": {"bar": "met", "least_change_taken_as_resolved": "10%"}, "Young's modulus": {"bar": "missed, with an error in a change of 20%, against a bar of 13% and 44% for predicting no change", "least_change_taken_as_resolved": "22%"}, "refractive index": {"bar": "missed, with an error in a change of 11%, against a bar of 3.5% and 22% for predicting no change", "least_change_taken_as_resolved": "13%"}, "mean bond length": {"bar": "missed, with an error in a change of 2.7% among films, against a bar of 2% and 22% for predicting no change", "least_change_taken_as_resolved": "4%"}, "mean coordination number": {"bar": "missed, with an error in a change of 13% (15% among films), against a bar of 10% and 69% for predicting no change", "least_change_taken_as_resolved": "17%"}}, "failed": {"Tauc gap, between like materials": "an error in a change of 29%, against a bar of 9% and 24% for predicting no change"}}, "atoms_in_the_cell": {"As": 37, "Ga": 23, "S": 40}, "density_g_per_cm3": 3.923, "youngs_modulus_gpa": 35.958, "mean_coordination": 3.06, "mean_bond_length_angstrom": 2.37, "formation_energy_ev_per_atom": -0.323, "bulk_modulus_gpa": 27.162, "shear_modulus_gpa": 14.053, "failures": [], "structure_from_the_learned_potential": {"cubic_cell_side_angstrom": 13.445, "positions_angstrom": {"As": [[7.362, 4.47, 3.046], [1.906, 10.857, 4.855], [1.07, 13.033, 8.088], [2.763, 2.978, 0.896], [5.641, 1.367, 2.494], [2.193, 7.294, 3.349], [5.533, 3.882, 11.521], [3.438, 0.711, 1.595], [6.365, 3.833, 9.171], [12.786, 3.609, 3.947], [11.825, 3.771, 1.679], [5.12, 4.956, 2.139], [4.479, 8.909, 5.26], [6.285, 12.42, 2.948], [10.496, 5.865, 1.773], [6.414, 10.909, 11.628], [1.817, 3.221, 3.151], [0.012, 13.244, 10.405], [4.095, 8.783, 2.79], [10.271, 6.004, 5.525], [10.046, 2.067, 1.927], [4.329, 5.174, 8.675], [12.616, 6.047, 4.573], [2.282, 10.55, 2.456], [2.063, 8.455, 5.55], [2.428, 2.508, 10.04], [0.662, 8.705, 2.075], [3.875, 4.204, 4.18], [3.246, 4.643, 10.941], [4.57, 1.816, 4.676], [1.76, 0.907, 11.75], [2.335, 0.924, 3.834], [5.285, 6.54, 5.524], [8.417, 4.937, 0.806], [6.41, 6.73, 3.325], [0.398, 2.258, 13.343], [13.332, 6.169, 6.95]], "Ga": [[11.835, 1.498, 6.792], [5.159, 12.307, 8.98], [7.326, 11.257, 6.243], [9.92, 1.504, 12.979], [12.288, 1.891, 10.018], [4.548, 8.074, 11.662], [11.467, 6.787, 13.137], [1.427, 7.897, 13.313], [8.229, 7.601, 11.873], [9.689, 10.609, 13.389], [11.489, 0.089, 1.77], [10.769, 7.15, 9.315], [6.09, 1.649, 8.054], [12.507, 9.642, 11.286], [9.898, 8.396, 6.146], [12.625, 9.902, 8.342], [9.379, 11.063, 3.418], [6.833, 0.773, 11.572], [8.733, 0.778, 5.587], [2.506, 10.227, 10.25], [12.941, 11.272, 5.113], [6.984, 8.269, 8.481], [0.959, 4.014, 7.514]], "S": [[6.945, 12.516, 13.062], [10.688, 1.747, 4.921], [11.61, 11.62, 3.236], [9.081, 12.444, 6.888], [10.741, 12.638, 13.163], [0.095, 6.178, 12.65], [10.001, 6.24, 11.264], [1.162, 10.019, 12.102], [11.533, 9.133, 13.255], [10.643, 2.051, 8.565], [7.218, 2.303, 6.146], [5.413, 9.612, 13.077], [1.383, 10.667, 8.232], [12.873, 7.94, 9.638], [9.344, 8.692, 8.395], [0.571, 2.052, 6.509], [3.478, 6.937, 13.271], [12.068, 9.337, 6.175], [12.494, 12.627, 7.025], [3.473, 8.323, 9.717], [3.807, 11.992, 10.736], [5.575, 12.139, 5.042], [8.408, 2.313, 11.607], [11.469, 11.036, 9.873], [8.61, 9.892, 1.712], [6.025, 10.281, 7.915], [0.233, 0.521, 1.346], [3.213, 3.861, 7.248], [0.459, 3.668, 9.754], [4.854, 1.803, 11.999], [8.639, 9.841, 11.5], [8.41, 13.154, 3.357], [6.493, 7.18, 10.45], [4.27, 0.349, 7.586], [7.171, 6.845, 6.747], [8.361, 9.587, 4.925], [11.68, 2.658, 12.063], [7.476, 6.951, 0.428], [7.111, 13.41, 9.446], [11.193, 5.484, 7.618]]}}, "structure_relaxed_by_dft": {"cubic_cell_side_angstrom": 13.379, "positions_angstrom": {"As": [[7.412, 4.386, 3.017], [1.945, 10.809, 4.917], [1.009, 13.04, 7.968], [2.537, 3.281, 0.97], [5.625, 1.372, 2.412], [2.161, 7.237, 3.373], [5.593, 4.005, 11.39], [3.419, 0.946, 1.374], [6.312, 3.865, 8.98], [12.734, 3.744, 4.012], [11.905, 3.769, 1.722], [5.189, 4.89, 2.095], [4.506, 8.757, 5.214], [6.157, 12.288, 2.799], [10.496, 5.82, 1.779], [6.437, 10.876, 11.589], [1.741, 3.186, 3.291], [0.097, 13.206, 10.331], [4.103, 8.659, 2.738], [10.271, 5.979, 5.425], [10.152, 2.058, 1.957], [4.283, 5.216, 8.432], [12.623, 6.177, 4.511], [2.364, 10.507, 2.523], [2.087, 8.384, 5.586], [2.505, 2.587, 9.908], [0.661, 8.721, 2.147], [3.991, 4.121, 4.215], [3.279, 4.768, 10.783], [4.715, 1.701, 4.659], [1.861, 0.941, 11.634], [1.735, 0.654, 3.257], [5.322, 6.389, 5.51], [8.457, 4.857, 0.779], [6.459, 6.641, 3.318], [0.438, 2.173, 13.268], [13.322, 6.172, 6.898]], "Ga": [[11.617, 1.48, 6.775], [5.098, 12.205, 8.999], [7.15, 11.145, 6.201], [10.06, 1.54, 12.927], [12.33, 1.935, 9.935], [4.535, 8.06, 11.656], [11.437, 6.722, 13.068], [1.439, 7.874, 13.327], [8.225, 7.539, 11.835], [9.685, 10.558, 13.334], [11.44, 13.372, 1.917], [10.752, 7.087, 9.269], [5.744, 1.65, 8.131], [12.47, 9.592, 11.289], [9.842, 8.345, 6.131], [12.582, 9.857, 8.353], [9.264, 10.957, 3.434], [6.892, 0.847, 11.543], [8.463, 0.72, 5.393], [2.477, 10.219, 10.267], [12.896, 11.193, 5.162], [6.965, 8.201, 8.46], [0.927, 3.973, 7.319]], "S": [[7.071, 12.491, 12.995], [10.279, 2.003, 5.059], [11.512, 11.478, 3.292], [8.849, 12.445, 6.819], [10.838, 12.589, 13.153], [0.157, 6.126, 12.627], [9.982, 6.157, 11.218], [1.174, 10.025, 12.149], [11.502, 9.062, 13.267], [10.543, 2.004, 8.644], [6.647, 2.171, 5.856], [5.447, 9.585, 13.062], [1.391, 10.657, 8.219], [12.849, 7.902, 9.653], [9.313, 8.656, 8.375], [0.444, 1.974, 6.378], [3.5, 6.891, 13.296], [12.035, 9.251, 6.179], [12.298, 12.555, 7.003], [3.411, 8.287, 9.729], [3.805, 11.963, 10.815], [5.444, 12.027, 4.922], [8.56, 2.32, 11.513], [11.407, 10.991, 9.886], [8.521, 9.845, 1.68], [5.888, 10.183, 7.896], [0.364, 0.214, 1.465], [3.199, 3.733, 7.125], [0.512, 3.718, 9.595], [4.931, 1.93, 11.981], [8.628, 9.79, 11.44], [8.278, 13.066, 3.23], [6.454, 7.128, 10.422], [4.076, 0.219, 7.564], [7.197, 6.752, 6.727], [8.24, 9.494, 4.919], [11.848, 2.84, 12.003], [7.527, 6.892, 0.478], [7.007, 0.054, 9.373], [11.144, 5.448, 7.576]]}}, "run_times": ["melt and quench on a learned NEP in LAMMPS, and an anneal on PET-MAD-S 1.6, 6 runs (100 atoms): 789 to 1,328 s each on 4 vCPUs (AMD EPYC, Intel Xeon).", "r²SCAN+rVV10 relaxation in VASP, 6 runs (100 atoms): 342 to 1,153 s each on 16 vCPUs (AMD EPYC, Intel Xeon).", "r²SCAN response to a field in VASP, 2 runs (100 atoms): 1,699 to 6,613 s each on 16 vCPUs (AMD EPYC).", "r²SCAN+rVV10 force constants in VASP, 2 runs (100 atoms): 576 to 655 s each on 16 vCPUs (AMD EPYC).", "r²SCAN+rVV10 elastic constants in VASP, 6 runs (100 atoms): 638 to 1,183 s each on 16 vCPUs (AMD EPYC, Intel Xeon).", "HSE06 levels in VASP, 4 runs (100 atoms): 125 to 176 s each on 16 vCPUs (AMD EPYC, Intel Xeon).", "r²SCAN optical spectrum in VASP, 4 runs (100 atoms): 381 to 569 s each on 16 vCPUs (AMD EPYC).", "r²SCAN response to a field in VASP, with no result, 2 runs: 101 to 4,638 s each on 16 vCPUs (AMD EPYC, Intel Xeon)."]}